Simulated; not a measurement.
{"formula": "MgPd3As", "space_group": "C2/m", "property": "plasma frequency and Fermi velocity", "method": {"name": "r²SCAN", "program": "The DFT code and BoltzTraP2 26.3.1", "known_error": "In our tests on 28 metals, its plasma frequencies missed the measured ones by 13% in the median and were mostly too high, most of all in the magnets Fe and FeSn, at 1.7 and 2.6 times the measured."}, "notes": ["BoltzTraP2 interpolated the bands from 1078 irreducible k-points. The sums over the Fermi surface are at 300 K, without spin–orbit coupling. The plasma frequency is Drude's, unscreened. All electrons are taken to have one mean free path λ, which isn't calculated. Correlations that make electrons heavier are left out."], "values": {"plasma_frequency_eV": 4.02, "rms_fermi_velocity_1e5_m_per_s": 5.05, "resistivity_times_mean_free_path_1e-16_ohm_m2": 16.1, "lowest_plasma_frequency_eV": 3.15, "highest_plasma_frequency_eV": 4.68, "resistivity_times_mean_free_path_along_best_axis_1e-16_ohm_m2": 12.1, "resistivity_times_mean_free_path_along_worst_axis_1e-16_ohm_m2": 24.6}, "structure": {"cell": {"a": 14.623, "b": 3.985, "c": 5.502, "beta": 103.2}, "sites": [["Mg", "4i", 0.4097, 0, 0.2021], ["Pd", "2a", 0, 0, 0], ["Pd", "2c", 0, 0, 0.5], ["Pd", "4i", 0.1968, 0, 0.6546], ["Pd", "4i", 0.397, 0, 0.69], ["As", "4i", 0.1848, 0, 0.1727]], "relaxed_in": "r²SCAN", "starting_structure": "a calculated one from the Alexandria database"}, "ground_state": {"method": "r²SCAN", "program": "dft", "energy_above_hull_meV_per_atom": 28, "magnetic_order": "none"}, "notes_on_the_results": {"notes": ["The plasma frequency is 4.68 eV along b, 4.08 at 3° from c and 3.15 at 3° from the normal to the bc plane, with a root mean square of 4.02. On their own k-mesh, these sums have 0.38 states per eV and atom at the Fermi level.", "The resistivity times λ is 12.1 × 10⁻¹⁶ Ω m² along b, 16.0 at 2° from c and 24.6 at 2° from the normal to the bc plane, with a harmonic mean of 16.1."]}, "run_times": {"this_property": ["r²SCAN single point with band energies, 5 runs (10 atoms, 315 k-points): from 13 s (bands at 148 k-points) to 24 s (bands at 1,078 k-points) on 16 vCPUs (AMD EPYC), summing to 92 s.", "BoltzTraP2, band interpolation and Boltzmann transport, 3 runs (10 atoms, 4 bands): from 3 s (148 irreducible k-points) to 7 s (1,078 irreducible k-points) on 4 vCPUs (AMD EPYC), summing to 14 s.", "Together these used 25 vCPU-minutes."]}}